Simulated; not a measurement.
{"formula": "La3SbTe2", "space_group": "Immm", "property": "orbital make-up of the electronic states", "method": {"name": "r²SCAN+rVV10, with Löwdin's projections of the states", "program": "our DFT code", "known_error": "In our tests on 61 crystals, our DFT code and VASP agreed within 0.05 eV on a centre and 1 point on a share nine times in ten, but another choice of orbitals often changes a share by 10 to 60% of itself, and typically moves a centre by 0.1 eV, or by 0.3 for an early metal's d and 0.7 for a metal's p."}, "notes": ["Our DFT code projects the states on free atoms' orbitals, made orthogonal by Löwdin's method, and our own script averages over energy, so counts and shares are approximate.", "A shell's centre is the mean energy of the middle 80% of its filled states, over all its element's atoms, and its marks are the means around their 10% and 90% points. Its count includes its share of the bonds, so a formally empty shell has one too.", "Energies are from the Fermi level, and states are counted down to −12 eV, or −17 for La 5d, Sb 5s, Sb 5p, Te 5s and Te 5p. A shell may have gaps between its marks, so its centre is a mean and needn't be a level. Weight in a distant band can pull a mark far out, and the centre too.", "Densities of states are of both spins, and are converged to about 5%, except beside narrow peaks and in dips. Those at the Fermi level are averaged over about 0.1 eV, so beside a steep edge they take in its tail.", "The rest of the states lies in shells that aren't named, such as most elements' outer s, or in no orbital, as between the atoms. Most metals' empty p shells aren't projected on, so their neighbours' counts and shares take in part of that weight.", "The d shell of La is wide enough to take in part of the neighbours' states, so its weight in the filled states and at the Fermi level can be too high.", "The f shell of La is empty in the free atom, so its count is mixed in from other states, and its weight in the filled states and at the Fermi level depends much on the projection.", "These states are calculated without spin–orbit coupling, which would split Sb 5p and Te 5p."], "values": {"filled_shells": {"La 5d": {"electrons_per_atom": 2.1, "centre_eV": null, "lower_mark_eV": null, "upper_mark_eV": -0.3}, "La 4f": {"electrons_per_atom": 0.2, "centre_eV": -2.02, "lower_mark_eV": -4.1, "upper_mark_eV": -0.1}, "Sb 5s": {"electrons_per_atom": 1.5, "centre_eV": -9.39, "lower_mark_eV": -9.6, "upper_mark_eV": -9.1}, "Sb 5p": {"electrons_per_atom": 3.7, "centre_eV": -2.54, "lower_mark_eV": -3.5, "upper_mark_eV": -2.1}, "Te 5s": {"electrons_per_atom": 1.6, "centre_eV": -12.18, "lower_mark_eV": -12.4, "upper_mark_eV": -12.0}, "Te 5p": {"electrons_per_atom": 4.4, "centre_eV": -3.94, "lower_mark_eV": -4.7, "upper_mark_eV": -3.1}}, "states_at_the_fermi_level_per_eV_per_atom": 0.52, "mean_states_per_eV_per_atom_in_ranges_from_the_fermi_level": {"−1.5 to 0 eV": 0.22, "−0.3 to 0 eV": 0.45, "0 to 0.3 eV": 0.64, "0 to 1.5 eV": 2.53}, "shares_at_the_fermi_level_percent": {"La 5d": 72, "La 4f": 15, "Te 5p": 4, "Sb 5p": 3, "the rest": 5}, "states_at_the_fermi_level_per_eV_per_atom_of_its_element": {"La 5d": 0.75, "La 4f": 0.16, "Sb 5s": 0.003, "Sb 5p": 0.085, "Te 5s": 0.003, "Te 5p": 0.063}}, "structure": {"cell": {"a": 4.587, "b": 6.477, "c": 13.781}, "sites": [["La", "2a", 0, 0, 0], ["La", "4i", 0, 0, 0.3384], ["Sb", "2d", 0.5, 0, 0.5], ["Te", "4j", 0.5, 0, 0.168]], "relaxed_in": "r²SCAN+rVV10", "starting_structure": "a calculated one from the Alexandria database"}, "ground_state": {"method": "r²SCAN+rVV10", "program": "our DFT code", "energy_above_hull_meV_per_atom": 0, "magnetic_order": "none"}, "notes_on_the_results": {"notes": ["Part of La 5d lies far down, among the s bands, which pull its lower mark down to −8.0 eV, and can pull its centre too, which comes out at −2.96 eV, so neither is given as a value.", "Within 1.5 eV of the Fermi level the density of states, per eV and atom and averaged over about 0.1 eV, is highest (12.71) at the upper end of that range. Unaveraged, it is under 0.002, as in a gap or a very light band, from about −1.68 to −1.38 eV."]}, "run_times": {"this_property": ["Our DFT code, r²SCAN+rVV10 single point with density of states (6 atoms, 8×8×8 k-mesh, 15×15×15 k-mesh for the density of states): 38 s on 16 vCPUs (AMD EPYC)."]}}